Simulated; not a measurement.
{"material": "amorphous SiO₂/largely crystalline HfO₂ with an oxide layer of 50% Be and 50% Ga", "family": "dipole layers between amorphous silica and largely crystalline hafnia", "design": {"dopant": "Be", "codopant": "Ga", "share": 50}, "added_cations_1e14_per_cm2": {"Be": 3.63, "Ga": 3.63}, "method": "Learned potentials made this structure. NEP89 quenched the two films, and PET-MAD relaxed them, and then, with every mass set to 25 u, melted the middle of the stack at 5000 K, held it at 3200 K for 4.5 ps, cooled it to 1400 K in 9 ps and then to 100 K, and relaxed it. r²SCAN at 500 eV (PAW, Γ point, dipole correction) then relaxed it for up to 12 steps, towards 0.12 eV/Å. Atoms tagged 0 stayed where the potentials put them, and those tagged 2 moved as one body. The undoped stacks' and crystalline oxides' values were calculated beforehand in the DFT code, with the same PAW files. A threshold shift is the vacuum step of a blank, which is the same stack with a layer of HfO₂, less this stack's.", "check_against_measurements": "This method missed its check: for six elements, differences between mean shifts were 0.32 V off, where 0.25 was allowed and predicting no change gives 0.44. That supports a large change's direction, and not its size. The other quantities are unchecked. No measured shift was compared for Be. No measured shift was compared for Ga.", "limits": "There is no silicon channel, gate metal or fixed charge, and the layer was put at the interface by hand. The potentials have no explicit long-range electrostatics. PET-MAD's energies favour large dipoles more than r²SCAN's do, so it probably exaggerates differences between layers. The slab's free faces can set its gap. The melt's height is fixed by an assumed volume for each oxide, which the added thickness mostly repeats.", "note": "This is one small glass. Its step scatters from glass to glass by 0.6 to 1.2 V, depending on the layer, so only the mean of many is a prediction. A state's shares are as the DFT code divides it among the atoms, and another division would give other shares.", "zero_of_the_shifts": "The blank only adds HfO₂ to HfO₂, which should shift nothing, yet its vacuum step lies 0.26 ± 0.05 V from that of the stack with no layer, for an unknown cause. So the zero of these shifts is unsure by about that much, and those from the blank were mostly more negative than the measured ones.", "threshold_shift_of_all_cells_V": {"mean": 0.03, "standard_error": 0.076, "cells": 126, "mean_from_the_stack_with_no_layer": 0.293}, "r2SCAN": {"vacuum_step_hafnia_less_silica_eV": -1.433, "slab_gap_eV": 4.375, "highest_filled_state_shares": {"O": 0.95, "Si": 0.0, "Hf": 0.04, "Ga": 0.01, "Be": 0.01}, "lowest_empty_state_shares": {"O": 0.56, "Si": 0.06, "Hf": 0.21, "Ga": 0.15, "Be": 0.02}, "threshold_shift_V": -0.495, "largest_force_left_eV_per_angstrom": 0.107, "dopants": {"Be": {"effective_coordination_number": 3.16, "oxygen_bond_angstrom": 1.564, "share_of_its_oxygens_on_Si": 0.23, "share_of_its_oxygens_on_Hf": 0.77}, "Ga": {"effective_coordination_number": 3.62, "oxygen_bond_angstrom": 1.824, "share_of_its_oxygens_on_Si": 0.53, "share_of_its_oxygens_on_Hf": 0.47}}, "Si_O_Si_bridges": 42, "oxygens_on_one_Si": 12, "O_O_bonds": 0}, "structure_from_the_learned_potentials": {"cell_angstrom": [10.5, 10.5, 28.0], "elements": "O O O O Si O O Si Si Si O O Si O O O O Si Si O O O O O Si Si O Si O O O O O Si Si Si O Si Si Si Si O O O O O O Si O O O O O O O O O O Si Si Si O O Si O O Si O O O Si O O O O O Hf O O Hf O O O O Hf O O O O O O O Hf O Hf O Hf O O Hf O O Hf Hf Hf Hf O Hf Hf O O Hf O O Hf O O O O O O Hf Hf O Hf O O O O O Hf Hf Hf O O Hf O Hf O O Hf O O O Ga Ga O O O Be O Be O O Be O O O Ga O Be Ga", "tags": "101101000001100010010001011001010111111110001101100101011110111010010001211112222122122111112211122211121112211212122121211121121212222212211222111111111111111111", "positions_angstrom": [[1.727, 4.963, 10.404], [8.428, 9.501, 7.388], [1.384, 2.521, 9.453], [0.606, 7.347, 12.608], [6.46, 1.243, 5.912], [8.691, 7.93, 11.742], [7.334, 5.438, 5.629], [0.918, 10.482, 6.426], [5.293, 10.36, 8.156], [8.407, 6.592, 6.087], [3.147, 2.494, 5.995], [6.121, 3.403, 15.225], [7.13, 8.242, 12.278], [2.041, 4.934, 5.965], [6.105, 4.55, 7.878], [6.341, 0.931, 7.504], [4.992, 10.376, 9.745], [0.314, 2.493, 8.239], [7.405, 8.448, 8.084], [2.303, 10.213, 9.777], [0.814, 1.424, 7.148], [8.409, 8.034, 5.257], [5.873, 8.886, 7.695], [4.868, 5.448, 9.933], [0.693, 5.272, 6.833], [7.503, 0.783, 12.346], [6.626, 2.509, 17.7], [3.574, 0.929, 6.04], [9.287, 2.164, 8.632], [5.077, 2.912, 9.966], [3.861, 0.274, 7.516], [6.164, 7.083, 11.648], [2.281, 0.068, 5.528], [1.164, 9.188, 9.259], [0.587, 8.061, 14.132], [1.142, 3.472, 10.747], [9.184, 5.593, 12.978], [1.089, 6.28, 9.668], [8.86, 2.514, 10.228], [9.749, 6.667, 11.943], [3.648, 10.291, 10.676], [7.872, 6.982, 7.579], [10.147, 10.115, 5.477], [5.003, 0.852, 5.242], [8.6, 1.213, 11.196], [1.79, 7.731, 9.848], [0.218, 3.897, 7.498], [6.126, 3.122, 11.196], [3.6, 1.16, 11.532], [9.927, 5.966, 6.062], [1.153, 6.205, 8.06], [3.716, 6.258, 12.267], [7.592, 0.254, 5.251], [2.193, 0.667, 13.756], [3.555, 4.084, 8.006], [7.516, 3.429, 10.429], [3.724, 2.602, 13.799], [5.578, 4.413, 12.193], [2.782, 1.796, 12.762], [6.264, 4.364, 6.247], [5.051, 5.926, 11.459], [10.262, 9.347, 9.983], [10.11, 6.322, 10.397], [4.898, 4.13, 8.919], [6.928, 9.827, 11.949], [6.743, 2.852, 5.797], [3.355, 4.049, 6.38], [10.02, 3.454, 10.873], [0.94, 9.397, 7.63], [4.732, 4.597, 5.691], [8.635, 9.6, 5.779], [7.614, 8.585, 9.645], [4.64, 9.533, 20.943], [3.575, 7.834, 19.096], [8.238, 8.221, 16.588], [0.218, 1.201, 15.825], [10.055, 7.331, 17.325], [7.409, 0.787, 22.702], [2.111, 9.531, 20.737], [0.869, 2.533, 22.325], [7.408, 7.789, 22.714], [3.75, 9.054, 11.696], [7.408, 4.282, 22.709], [4.965, 4.287, 22.751], [3.002, 0.716, 15.598], [4.965, 7.781, 22.754], [4.644, 2.535, 20.938], [6.168, 9.302, 18.058], [3.22, 0.708, 19.116], [0.78, 3.385, 17.559], [10.35, 7.031, 15.183], [8.57, 7.627, 19.091], [6.114, 2.534, 22.331], [9.887, 9.533, 20.946], [9.408, 5.1, 14.962], [2.209, 8.168, 14.268], [9.84, 1.976, 17.392], [4.967, 0.786, 22.754], [7.36, 6.042, 20.754], [6.112, 9.533, 22.335], [5.271, 7.453, 15.844], [1.292, 5.896, 16.989], [6.596, 1.596, 15.873], [0.863, 6.034, 22.327], [2.298, 2.409, 18.646], [1.571, 9.717, 18.612], [0.716, 1.088, 18.686], [3.526, 7.783, 21.222], [6.108, 6.034, 22.335], [3.714, 5.122, 14.93], [0.991, 7.667, 18.78], [8.773, 7.785, 21.236], [8.296, 3.933, 18.948], [7.358, 9.535, 20.75], [7.39, 4.428, 17.129], [4.642, 6.036, 20.935], [10.221, 4.287, 22.756], [9.133, 5.594, 17.058], [2.162, 7.787, 22.701], [4.976, 0.581, 15.604], [9.889, 6.037, 20.942], [2.396, 6.179, 18.64], [8.107, 9.617, 18.206], [3.072, 4.266, 19.104], [3.528, 4.285, 21.219], [2.95, 2.477, 16.604], [2.458, 9.808, 16.852], [2.115, 2.536, 20.737], [7.984, 0.922, 13.913], [2.162, 4.28, 22.694], [2.015, 4.285, 16.019], [3.53, 0.784, 21.22], [8.776, 4.286, 21.234], [10.222, 0.785, 22.754], [9.891, 2.537, 20.942], [0.867, 9.531, 22.326], [6.498, 6.128, 18.174], [8.779, 0.785, 21.231], [2.162, 0.782, 22.69], [8.724, 3.284, 16.038], [5.184, 7.637, 17.864], [2.112, 6.04, 20.741], [10.22, 7.782, 22.758], [7.364, 2.539, 20.748], [7.098, 7.41, 15.414], [2.88, 7.819, 12.611], [0.66, 4.176, 14.712], [8.495, 1.061, 19.004], [3.852, 6.075, 17.256], [7.533, 2.481, 19.117], [10.198, 9.376, 14.095], [4.262, 6.258, 15.803], [7.384, 5.602, 15.291], [10.154, 9.419, 17.733], [8.946, 8.748, 10.291], [7.159, 8.206, 13.846], [1.759, 2.87, 12.089], [8.24, 0.474, 16.491], [9.43, 0.222, 14.974], [6.293, 1.897, 12.215], [7.554, 6.438, 19.236], [4.854, 3.964, 14.069]]}, "structure_after_r2SCAN": {"cell_angstrom": [10.5, 10.5, 28.0], "elements": "O O O O Si O O Si Si Si O O Si O O O O Si Si O O O O O Si Si O Si O O O O O Si Si Si O Si Si Si Si O O O O O O Si O O O O O O O O O O Si Si Si O O Si O O Si O O O Si O O O O O Hf O O Hf O O O O Hf O O O O O O O Hf O Hf O Hf O O Hf O O Hf Hf Hf Hf O Hf Hf O O Hf O O Hf O O O O O O Hf Hf O Hf O O O O O Hf Hf Hf O O Hf O Hf O O Hf O O O Ga Ga O O O Be O Be O O Be O O O Ga O Be Ga", "tags": "101101000001100010010001011001010111111110001101100101011110111010010001211112222122122111112211122211121112211212122121211121121212222212211222111111111111111111", "positions_angstrom": [[1.737, 4.995, 10.401], [8.428, 9.501, 7.388], [1.391, 2.537, 9.442], [0.666, 7.399, 12.508], [6.46, 1.243, 5.912], [8.743, 7.986, 11.698], [7.334, 5.438, 5.629], [0.918, 10.482, 6.426], [5.293, 10.36, 8.156], [8.407, 6.592, 6.087], [3.147, 2.494, 5.995], [6.225, 3.407, 15.149], [7.172, 8.29, 12.204], [2.041, 4.934, 5.965], [6.105, 4.55, 7.878], [6.341, 0.931, 7.504], [5.034, 10.403, 9.738], [0.314, 2.493, 8.239], [7.405, 8.448, 8.084], [2.339, 10.235, 9.765], [0.814, 1.424, 7.148], [8.409, 8.034, 5.257], [5.873, 8.886, 7.695], [4.881, 5.465, 9.9], [0.693, 5.272, 6.833], [7.536, 0.816, 12.312], [6.782, 2.53, 17.599], [3.574, 0.929, 6.04], [9.287, 2.164, 8.632], [5.1, 2.921, 9.962], [3.861, 0.274, 7.516], [6.219, 7.109, 11.594], [2.281, 0.068, 5.528], [1.194, 9.217, 9.255], [0.662, 8.114, 14.027], [1.156, 3.501, 10.728], [9.252, 5.634, 12.901], [1.111, 6.308, 9.654], [8.881, 2.543, 10.212], [9.793, 6.72, 11.877], [3.687, 10.325, 10.655], [7.872, 6.982, 7.579], [10.147, 10.115, 5.477], [5.003, 0.852, 5.242], [8.636, 1.244, 11.176], [1.819, 7.756, 9.828], [0.218, 3.897, 7.498], [6.165, 3.151, 11.17], [3.648, 1.214, 11.47], [9.927, 5.966, 6.062], [1.153, 6.205, 8.06], [3.765, 6.285, 12.209], [7.592, 0.254, 5.251], [2.269, 0.693, 13.674], [3.555, 4.084, 8.006], [7.543, 3.459, 10.392], [3.791, 2.657, 13.719], [5.65, 4.458, 12.141], [2.836, 1.842, 12.702], [6.264, 4.364, 6.247], [5.103, 5.957, 11.414], [10.299, 9.407, 9.983], [10.116, 6.368, 10.328], [4.898, 4.13, 8.919], [6.951, 9.876, 11.89], [6.743, 2.852, 5.797], [3.355, 4.049, 6.38], [10.036, 3.485, 10.856], [0.94, 9.397, 7.63], [4.732, 4.597, 5.691], [8.635, 9.6, 5.779], [7.641, 8.613, 9.636], [4.83, 9.579, 20.8], [3.751, 7.87, 18.967], [8.385, 8.269, 16.465], [0.348, 1.242, 15.719], [10.194, 7.371, 17.206], [7.599, 0.832, 22.56], [2.301, 9.577, 20.594], [1.059, 2.579, 22.182], [7.598, 7.835, 22.572], [3.822, 9.091, 11.67], [7.598, 4.328, 22.566], [5.155, 4.333, 22.608], [3.111, 0.743, 15.492], [5.155, 7.827, 22.611], [4.834, 2.581, 20.795], [6.319, 9.344, 17.92], [3.39, 0.76, 18.969], [0.933, 3.437, 17.446], [10.446, 7.076, 15.068], [8.735, 7.661, 18.961], [6.304, 2.58, 22.189], [10.077, 9.578, 20.803], [9.531, 5.125, 14.871], [2.277, 8.205, 14.182], [9.991, 2.041, 17.288], [5.157, 0.832, 22.611], [7.55, 6.088, 20.611], [6.302, 9.579, 22.192], [5.407, 7.506, 15.708], [1.427, 5.931, 16.861], [6.702, 1.597, 15.778], [1.054, 6.08, 22.185], [2.459, 2.457, 18.512], [1.712, 9.763, 18.493], [0.875, 1.135, 18.555], [3.716, 7.829, 21.08], [6.298, 6.08, 22.192], [3.85, 5.18, 14.819], [1.151, 7.718, 18.651], [8.963, 7.831, 21.093], [8.493, 3.941, 18.795], [7.548, 9.581, 20.607], [7.518, 4.452, 17.021], [4.833, 6.081, 20.792], [10.411, 4.333, 22.613], [9.264, 5.638, 16.942], [2.352, 7.832, 22.558], [5.084, 0.597, 15.476], [10.079, 6.083, 20.799], [2.551, 6.228, 18.499], [8.254, 9.658, 18.102], [3.24, 4.315, 18.955], [3.719, 4.33, 21.077], [3.077, 2.505, 16.476], [2.584, 9.824, 16.732], [2.305, 2.582, 20.594], [8.046, 0.944, 13.866], [2.352, 4.326, 22.551], [2.151, 4.326, 15.893], [3.721, 0.83, 21.077], [8.967, 4.332, 21.092], [10.412, 0.831, 22.611], [10.081, 2.583, 20.799], [1.057, 9.577, 22.184], [6.653, 6.171, 18.055], [8.969, 0.831, 21.089], [2.352, 0.827, 22.548], [8.862, 3.332, 15.911], [5.339, 7.68, 17.719], [2.303, 6.086, 20.598], [10.41, 7.828, 22.616], [7.554, 2.585, 20.605], [7.242, 7.435, 15.313], [2.925, 7.837, 12.525], [0.8, 4.243, 14.593], [8.665, 1.101, 18.889], [3.995, 6.134, 17.119], [7.711, 2.51, 18.985], [10.281, 9.434, 13.978], [4.388, 6.327, 15.669], [7.493, 5.622, 15.193], [10.288, 9.46, 17.617], [8.985, 8.799, 10.26], [7.233, 8.267, 13.768], [1.788, 2.901, 12.061], [8.369, 0.517, 16.404], [9.538, 0.26, 14.901], [6.337, 1.941, 12.203], [7.713, 6.488, 19.102], [4.963, 3.985, 14.004]]}, "run_times": ["melt and quench of 2 cells with the learned potential PET-MAD, 64 runs (162 atoms): 2,162 to 5,181 s each on 4 vCPUs (AMD EPYC, Intel Xeon).", "r²SCAN relaxation, 127 runs (162 atoms): 99 to 544 s each on 16 vCPUs (AMD EPYC, Intel Xeon).", "HSE06 single point, 4 runs (162 atoms): 390 to 727 s each on 16 vCPUs (AMD EPYC, Intel Xeon)."]}